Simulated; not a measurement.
{"material": "P-6m2 MoP(0001) on Fdd2 Y₃Ge₅(010)", "family": "joints between two conductors", "design": {"substrate": "Y3Ge5", "film": "MoP", "fit": 1}, "method": "One abrupt interface between two stoichiometric slabs in vacuum, at 0 K, with the film strained to the substrate. Indices are on the axes of each space group's standard setting. Each crystal was relaxed beforehand in r²SCAN+rVV10 in VASP. The learned potential PET-MAD ranked its faces and endings, and with D3 chose the arrangement, and but for magnetic metals and some other magnets set the film's thinning and inner displacements and each slab's far face, which DFT holds as they are. r²SCAN+rVV10 in our DFT code (PAW, 480 eV, dipole correction) relaxed up to 6 Å on each side of the interface, and the same atoms of each slab alone, for up to three pairs of endings. The values are those of the pair with the highest work of separation less the cost of its two cuts, which is the potential's less what the bare slabs gain in DFT.", "check_against_measurements": {"summary": "The works were compared with published values for 30 pairs. The 6 pairs of solid elements, whose values rest on estimated surface energies, were 0.27 J/m² off (root mean square), but the 24 of a metal on a carbide, nitride or boride, mostly measured as liquid drops and then raised by 28% (the median by which the solid metals' calculated surface energies exceed their liquids' measured surface tensions), were 1.3 J/m² too high on average, and their differences hardly beat predicting none (1.15 against 1.26 J/m²). The work functions of 41 faces, nearly all of elements, were 0.31 eV off, and 0.11 eV too low on average. Works between other compounds, and the distance, are unchecked. About a fifth of the library was added after this comparison: most of its magnets, ordered alloys and semimetals, every crystal of over 24 atoms, and those with Pr, Nd or a noble gas.", "properties": {"work of separation": {"bar": "missed, with an error in a change of 1.18 J/m², against a bar of 0.45 and 1.44 for predicting no change", "least_change_taken_as_resolved": "1.45 J/m²"}, "contact potential": {"bar": "missed, with an error in a change of 0.41 eV, against a bar of 0.30 and 0.82 for predicting no change", "least_change_taken_as_resolved": "0.45 eV"}}}, "warnings": ["Nothing tests how far the two crystals would react in time, or whether this interface could be grown. Other faces, endings or oxygen contents can give very different values."], "caution": "Some of these results are doubtful; see the notes after them.", "substrate": {"formula": "Y3Ge5", "space_group": "Fdd2", "lattice_lengths_A": [5.744, 17.311, 13.691], "face": "(010)", "cells_in_the_ending": 1, "outer_planes_before_relaxing": "YGe, Ge at 1.1 Å, YGe at 1.5 Å, YGe at 2.9 Å", "on_the_relaxed_bare_face": "each element's outermost atom lies at a depth of 0.0 Å for Ge and 0.3 Å for Y", "bare_work_function_eV": 4.01}, "film": {"formula": "MoP", "space_group": "P-6m2", "lattice_lengths_A": [3.229, 3.229, 3.18], "face": "(0001)", "cells_in_the_ending": 1, "outer_planes_before_relaxing": "Mo, P at 1.6 Å", "on_the_relaxed_bare_face": "each element's outermost atom lies at a depth of 0.0 Å for Mo and 1.4 Å for P", "note": "The lattice lengths are the unstrained crystal's, and the bare levels the strained film's.", "bare_work_function_eV": 4.22}, "fit": "13 cells of MoP(0001) on 3 of Y₃Ge₅(010), with [10-10] along [100], in 118.0 Å² and 176 atoms; the film is strained by +2.7% and −2.2% in the plane and +0.0% along its normal", "values": {"work_of_separation_J_per_m2": 3.41, "shortest_distance_across_A": 2.53, "contact_potential_eV": 0.21}, "standard_errors": {}, "definitions": {"work_of_separation_J_per_m2": "The energy to part the interface into two relaxed slabs, with the film still strained.", "shortest_distance_across_A": "The shortest distance between an atom of the substrate and one of the film.", "contact_potential_eV": "The film's work function less the substrate's, on the bare faces that join."}, "search": ["the learned potential PET-MAD, with D3's dispersion, relaxed 64 placings of 4 pairs of endings, and has a work of separation of 3.61 J/m² for this one", "Y₃Ge₅ ends, before relaxing and in one cell of its face, in YGe, Ge at 1.1 Å, YGe at 1.5 Å, YGe at 2.9 Å", "MoP ends, before relaxing and in one cell of its face, in Mo, P at 1.6 Å"], "other_endings": ["in the same DFT with Y₃Ge₅ ending in Ge, YGe at 0.4 Å, YGe at 1.7 Å, Ge at 2.1 Å, which ranks 0.27 J/m² behind: contact potential +0.27 eV and work of separation 3.15 J/m², with a bare work function of 3.94 eV for Y₃Ge₅ and Mo–Ge nearest across (its joined cell's furthest atom, of Ge, moved 1.89 Å; less sure, for a rearranged joined cell)", "in the same DFT with MoP ending in P, Mo at 1.6 Å, which ranks 1.14 J/m² behind: contact potential +1.75 eV and work of separation 2.27 J/m², with a bare work function of 5.76 eV for MoP and P–Ge nearest across (its joined cell's furthest atom, of Ge, moved 0.86 Å; less sure, for a rearranged bare slab)"], "bonding": "shortest distance across 2.53 Å (Mo–Ge, the film's atom first); contacts within 1.17 times their covalent radii and 0.7 Å of both atoms' shortest: Mo–Ge 18.6 per nm² at 2.53–3.15 Å, Mo–Y 8.5 per nm² at 2.95–3.27 Å", "structure": {"cell_A": [[5.744, 0.0, 0.0], [-2.872, 20.536, 0.0], [0.0, 0.0, 38.4]], "symbols": "Ge Y Ge Ge Y Ge Y Ge Ge Y Ge Ge Y Ge Y Ge Ge Y Ge Ge Y Ge Y Ge Ge Y Ge Ge Y Ge Y Ge Ge Y Ge Ge Y Ge Y Ge Ge Y Ge Ge Y Ge Y Ge Ge Y Ge Ge Y Ge Y Ge Ge Y Ge Ge Y Ge Y Ge Ge Y Ge Ge Y Ge Y Ge P Mo P Mo P Mo P Mo P Mo P Mo P Mo P Mo P Mo P Mo P Mo P Mo P Mo P Mo P Mo P Mo P Mo P Mo P Mo P Mo P Mo P Mo P Mo P Mo P Mo P Mo P Mo P Mo P Mo P Mo P Mo P Mo P Mo P Mo P Mo P Mo P Mo P Mo P Mo P Mo P Mo P Mo P Mo P Mo P Mo P Mo P Mo P Mo P Mo P Mo P Mo P Mo", "substrate_atoms": 72, "positions_from_the_learned_potential_A": [[0.19, 19.44, 6.86], [0.03, 13.79, 7.15], [2.79, 14.99, 6.99], [-1.5, 18.28, 8.27], [1.49, 17.23, 8.44], [-1.2, 15.88, 8.7], [2.9, 0.01, 9.91], [2.91, 19.73, 9.92], [1.07, 15.8, 10.96], [-1.52, 17.2, 11.34], [1.43, 18.28, 11.38], [2.87, 14.87, 12.69], [-0.08, 13.79, 12.77], [-0.35, 19.24, 13.09], [1.45, 17.18, 14.25], [-1.48, 16.31, 14.34], [-2.54, 19.32, 15.47], [3.0, 13.78, 15.68], [0.13, 14.96, 15.68], [1.6, 18.23, 17.19], [-1.25, 17.33, 17.47], [3.04, 14.99, 18.54], [0.28, 0.43, 18.18], [0.25, 19.78, 18.6], [0.19, 5.75, 6.86], [0.03, 0.1, 7.15], [2.79, 1.3, 6.99], [4.24, 4.59, 8.27], [1.49, 3.54, 8.44], [4.55, 2.19, 8.7], [0.02, 6.86, 9.91], [2.91, 6.04, 9.92], [1.07, 2.11, 10.96], [4.23, 3.51, 11.34], [1.43, 4.59, 11.38], [2.87, 1.18, 12.69], [5.67, 0.1, 12.77], [-0.35, 5.55, 13.09], [1.49, 3.47, 14.07], [4.32, 2.56, 14.11], [2.82, 5.66, 15.39], [3.06, 0.16, 15.65], [0.2, 1.34, 15.53], [1.11, 3.6, 18.47], [4.41, 3.65, 16.72], [3.22, 1.88, 18.54], [2.52, 6.64, 18.15], [-0.4, 5.67, 18.52], [3.07, 12.6, 6.86], [2.9, 6.94, 7.15], [-0.09, 8.15, 6.99], [1.37, 11.43, 8.27], [-1.38, 10.39, 8.44], [1.68, 9.03, 8.7], [2.9, 13.7, 9.91], [0.04, 12.89, 9.92], [3.94, 8.95, 10.96], [1.36, 10.36, 11.34], [-1.44, 11.43, 11.38], [-0.01, 8.03, 12.69], [2.79, 6.95, 12.77], [2.53, 12.39, 13.09], [4.25, 10.28, 14.15], [1.33, 9.51, 14.27], [0.27, 12.38, 15.39], [-0.09, 7.07, 15.63], [2.87, 8.12, 15.67], [-1.31, 10.93, 17.03], [1.5, 10.2, 17.37], [-0.39, 8.33, 18.5], [0.2, 13.54, 18.18], [3.08, 12.35, 18.56], [3.28, 14.83, 31.54], [1.39, 14.83, 29.96], [3.28, 14.83, 28.37], [1.39, 14.83, 26.78], [3.28, 14.84, 25.19], [1.37, 14.85, 23.64], [3.26, 14.87, 22.09], [1.46, 14.86, 20.55], [-2.47, 17.99, 31.54], [1.39, 17.99, 29.96], [-2.46, 17.99, 28.37], [1.39, 17.99, 26.78], [-2.46, 18.0, 25.2], [1.39, 17.98, 23.61], [-2.49, 17.95, 21.9], [1.42, 18.01, 20.35], [0.41, 16.41, 31.54], [-1.48, 16.41, 29.96], [0.41, 16.41, 28.37], [-1.48, 16.41, 26.78], [0.41, 16.42, 25.2], [-1.48, 16.44, 23.63], [0.4, 16.46, 21.9], [-1.51, 16.29, 20.48], [0.41, 0.61, 31.54], [4.26, 0.61, 29.96], [0.41, 0.62, 28.37], [4.26, 0.62, 26.78], [0.42, 0.61, 25.18], [4.28, 0.6, 23.63], [0.44, 0.56, 21.97], [4.24, 0.59, 20.56], [0.41, 19.57, 31.54], [-1.48, 19.57, 29.96], [0.41, 19.57, 28.37], [-1.48, 19.57, 26.78], [0.41, 19.57, 25.19], [-1.48, 19.54, 23.62], [0.44, 19.5, 21.98], [-1.41, 19.5, 20.51], [0.41, 3.77, 31.54], [4.26, 3.77, 29.96], [0.41, 3.78, 28.37], [4.26, 3.78, 26.78], [0.42, 3.78, 25.18], [4.27, 3.78, 23.6], [0.39, 3.73, 21.94], [4.32, 3.79, 20.35], [3.28, 2.19, 31.54], [1.39, 2.19, 29.96], [3.28, 2.2, 28.37], [1.39, 2.2, 26.78], [3.29, 2.19, 25.18], [1.4, 2.19, 23.62], [3.33, 2.23, 21.99], [1.49, 2.13, 20.52], [0.41, 6.93, 31.54], [4.26, 6.93, 29.96], [0.41, 6.93, 28.37], [4.26, 6.94, 26.78], [0.41, 6.94, 25.16], [4.27, 6.95, 23.59], [0.46, 6.96, 21.97], [4.36, 6.98, 20.52], [3.28, 5.35, 31.54], [1.39, 5.35, 29.96], [3.28, 5.35, 28.37], [1.39, 5.36, 26.78], [3.29, 5.37, 25.17], [1.4, 5.35, 23.6], [3.31, 5.33, 21.9], [1.35, 5.3, 20.49], [0.41, 10.09, 31.54], [4.26, 10.09, 29.96], [0.41, 10.09, 28.37], [4.26, 10.09, 26.78], [0.41, 10.09, 25.18], [4.26, 10.1, 23.58], [0.38, 10.14, 21.88], [4.28, 10.14, 20.31], [3.28, 8.51, 31.54], [1.39, 8.51, 29.96], [3.28, 8.51, 28.37], [1.39, 8.52, 26.78], [3.29, 8.51, 25.17], [1.4, 8.54, 23.59], [3.28, 8.59, 21.88], [1.34, 8.57, 20.44], [0.41, 13.25, 31.54], [-1.48, 13.25, 29.96], [0.41, 13.25, 28.37], [-1.48, 13.25, 26.78], [0.42, 13.25, 25.19], [-1.47, 13.24, 23.64], [0.43, 13.26, 21.97], [-1.53, 13.36, 20.58], [3.28, 11.67, 31.54], [1.39, 11.67, 29.96], [3.28, 11.67, 28.37], [1.39, 11.67, 26.78], [3.28, 11.67, 25.19], [1.38, 11.67, 23.61], [3.3, 11.67, 21.96], [1.47, 11.73, 20.47]], "relaxed_positions_A": [[0.19, 19.44, 6.86], [0.03, 13.79, 7.15], [2.79, 14.99, 6.99], [-1.5, 18.28, 8.27], [1.49, 17.23, 8.44], [-1.2, 15.88, 8.7], [2.9, 0.01, 9.91], [2.91, 19.73, 9.92], [1.07, 15.8, 10.96], [-1.52, 17.2, 11.34], [1.43, 18.28, 11.38], [2.87, 14.87, 12.69], [-0.08, 13.79, 12.77], [-0.35, 19.24, 13.09], [1.45, 17.17, 14.24], [-1.5, 16.32, 14.36], [-2.54, 19.34, 15.49], [2.98, 13.78, 15.68], [0.13, 14.97, 15.68], [1.62, 18.18, 17.25], [-1.23, 17.36, 17.45], [2.99, 15.04, 18.55], [0.25, 0.46, 18.2], [0.27, 19.76, 18.63], [0.19, 5.75, 6.86], [0.03, 0.1, 7.15], [2.79, 1.3, 6.99], [4.24, 4.59, 8.27], [1.49, 3.54, 8.44], [4.55, 2.19, 8.7], [0.02, 6.86, 9.91], [2.91, 6.04, 9.92], [1.07, 2.11, 10.96], [4.23, 3.51, 11.34], [1.43, 4.59, 11.38], [2.87, 1.18, 12.69], [5.67, 0.1, 12.77], [-0.35, 5.55, 13.09], [1.51, 3.46, 14.05], [4.32, 2.57, 14.14], [2.77, 5.65, 15.4], [3.08, 0.15, 15.65], [0.24, 1.34, 15.53], [0.97, 3.55, 18.56], [4.43, 3.67, 16.74], [3.23, 1.9, 18.58], [2.55, 6.66, 18.18], [-0.4, 5.68, 18.56], [3.07, 12.6, 6.86], [2.9, 6.94, 7.15], [-0.09, 8.15, 6.99], [1.37, 11.43, 8.27], [-1.38, 10.39, 8.44], [1.68, 9.03, 8.7], [2.9, 13.7, 9.91], [0.04, 12.89, 9.92], [3.94, 8.95, 10.96], [1.36, 10.36, 11.34], [-1.44, 11.43, 11.38], [-0.01, 8.03, 12.69], [2.79, 6.95, 12.77], [2.53, 12.39, 13.09], [4.24, 10.27, 14.14], [1.31, 9.49, 14.29], [0.25, 12.39, 15.43], [-0.1, 7.06, 15.64], [2.88, 8.11, 15.69], [-1.36, 10.96, 17.04], [1.49, 10.22, 17.35], [-0.37, 8.35, 18.52], [0.12, 13.64, 18.22], [3.04, 12.39, 18.59], [3.3, 14.83, 31.59], [1.41, 14.83, 30.0], [3.3, 14.84, 28.42], [1.41, 14.84, 26.82], [3.3, 14.84, 25.24], [1.38, 14.85, 23.69], [3.27, 14.87, 22.14], [1.48, 14.83, 20.61], [-2.45, 17.99, 31.59], [1.41, 17.99, 30.0], [-2.44, 18.0, 28.42], [1.41, 18.0, 26.82], [-2.45, 17.99, 25.24], [1.41, 17.97, 23.64], [-2.47, 17.96, 21.95], [1.43, 18.01, 20.4], [0.43, 16.41, 31.59], [-1.46, 16.41, 30.0], [0.43, 16.42, 28.42], [-1.46, 16.42, 26.82], [0.42, 16.43, 25.25], [-1.46, 16.44, 23.67], [0.41, 16.45, 21.94], [-1.49, 16.29, 20.51], [0.43, 0.62, 31.59], [4.28, 0.62, 30.0], [0.43, 0.62, 28.42], [4.28, 0.62, 26.82], [0.44, 0.61, 25.23], [4.3, 0.6, 23.68], [0.43, 0.57, 22.02], [4.24, 0.59, 20.6], [0.43, 19.57, 31.59], [-1.46, 19.57, 30.0], [0.43, 19.58, 28.42], [-1.46, 19.58, 26.82], [0.42, 19.57, 25.24], [-1.46, 19.54, 23.66], [0.44, 19.51, 22.05], [-1.38, 19.52, 20.56], [0.43, 3.78, 31.59], [4.28, 3.78, 30.0], [0.43, 3.78, 28.42], [4.28, 3.78, 26.82], [0.43, 3.79, 25.24], [4.29, 3.79, 23.64], [0.42, 3.74, 22.02], [4.35, 3.78, 20.4], [3.3, 2.2, 31.59], [1.41, 2.2, 30.0], [3.3, 2.2, 28.42], [1.41, 2.2, 26.82], [3.3, 2.2, 25.24], [1.41, 2.19, 23.66], [3.34, 2.22, 22.07], [1.51, 2.11, 20.57], [0.43, 6.93, 31.59], [4.28, 6.94, 30.0], [0.43, 6.94, 28.42], [4.28, 6.94, 26.82], [0.42, 6.95, 25.22], [4.27, 6.96, 23.63], [0.45, 6.97, 22.03], [4.36, 7.0, 20.56], [3.3, 5.35, 31.59], [1.41, 5.36, 30.0], [3.3, 5.36, 28.42], [1.41, 5.36, 26.82], [3.3, 5.37, 25.23], [1.42, 5.36, 23.64], [3.3, 5.34, 21.96], [1.32, 5.32, 20.53], [0.43, 10.09, 31.59], [4.28, 10.1, 30.0], [0.43, 10.1, 28.42], [4.28, 10.1, 26.82], [0.42, 10.1, 25.24], [4.27, 10.11, 23.62], [0.37, 10.15, 21.94], [4.28, 10.12, 20.37], [3.3, 8.51, 31.59], [1.41, 8.52, 30.0], [3.3, 8.52, 28.42], [1.41, 8.52, 26.82], [3.29, 8.52, 25.23], [1.4, 8.55, 23.64], [3.26, 8.59, 21.95], [1.33, 8.59, 20.49], [0.43, 13.25, 31.59], [-1.46, 13.26, 30.0], [0.43, 13.26, 28.42], [-1.46, 13.26, 26.82], [0.43, 13.25, 25.25], [-1.46, 13.25, 23.69], [0.41, 13.27, 22.04], [-1.54, 13.34, 20.63], [3.3, 11.67, 31.59], [1.41, 11.68, 30.0], [3.3, 11.68, 28.42], [1.41, 11.68, 26.82], [3.29, 11.67, 25.24], [1.39, 11.67, 23.65], [3.29, 11.67, 22.04], [1.47, 11.76, 20.53]], "largest_force_eV_per_A": 0.068}, "notes_on_the_results": {"warnings": ["The joined cell has rearranged, moving an atom of Ge in Y₃Ge₅ by 1.9 Å, and another search could end elsewhere.", "Alone, the slab of Y₃Ge₅ has rearranged, moving an atom of Ge by 1.7 Å, much as in the joined cell. Its bare levels are that slab's, and the work is measured against it."]}, "run_times": ["structure search with the learned potential PET-MAD and D3 (176 atoms): 551 s on 16 vCPUs (AMD EPYC).", "r²SCAN+rVV10 relaxation of a slab in our DFT code, 7 runs (72 to 176 atoms): 137 to 998 s each on 16 vCPUs (AMD EPYC, Intel Xeon).", "r²SCAN+rVV10 single point of a slab in our DFT code, 3 runs (176 atoms): 191 to 398 s each on 60 vCPUs (Intel Xeon).", "r²SCAN+rVV10 single point of a slab in our DFT code, 4 runs (72 to 104 atoms): 64 to 171 s each on 16 vCPUs (AMD EPYC, Intel Xeon)."]}